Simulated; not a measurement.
{"formula": "CoNiAs4", "space_group": "P2/m", "property": "surface energy and work function", "of": {"face": "(1 0 0)", "termination": "half a plane of Ni, with As at 0.97 Å beneath it as cut"}, "method": {"name": "r²SCAN on a slab", "program": "dft", "known_error": "In our r²SCAN tests, work functions were 0.2 eV too low on average and up to 0.7 (37 faces of 16 crystals), and five elements' mean surface energies within 21% of measurement; compounds' are untested."}, "notes": ["The slab has no spin, so any moment that Ni would take up at the face is left out.", "The surface stress is rough: in our test on one face of a metal, it went from 0.8 to 1.9 N/m with the mesh and the thickness.", "The cut leaves half of one plane on each side, and a face that ends in a whole plane can have very different values.", "The cut breaks 15.4 Ni–As (2.36 to 2.38 Å) and 5.1 As–As (2.45 Å) bonds per nm², for the two new faces together.", "The slab is bare and stoichiometric. A learned potential (PET-OMat) chose its cut and starting positions, from which r²SCAN relaxed it. A reconstruction may have been missed, and no other thickness was tried.", "The remaining notes are on the crystal's structure and ground state.", "r²SCAN puts the magnetic metals Cr, Fe and Co too low in energy beside many of their compounds, so one that has been made can seem unstable, most of all where that element is among its competing phases."], "structure": {"cell": {"a": 4.881, "b": 3.36, "c": 5.794, "beta": 90.1}, "sites": [["Co", "1a", 0, 0, 0], ["Ni", "1h", 0.5, 0.5, 0.5], ["As", "2m", 0.1927, 0, 0.3645], ["As", "2n", 0.3006, 0.5, 0.8715]], "relaxed_in": "r²SCAN", "starting_structure": "a calculated one from the Materials Project", "slab": {"atoms": 36, "thickness_A": 14.6, "surface_cell": {"a": 6.72, "b": 6.7, "gamma": 59.9}}}, "values": {"surface_energy_J_per_m2": 1.26, "work_function_eV": 4.69, "tensile_surface_stress_averaged_over_directions_N_per_m": 0.7, "outer_atoms_move_out_from_slab_middle_A": {"Ni": -0.5}}, "ground_state": {"method": "r²SCAN", "program": "dft", "energy_above_hull_meV_per_atom": 14, "magnetic_order": "none"}, "notes_on_the_results": {"notes": ["Relaxing forms new Ni–As bonds of 2.40 Å in place of severed ones."]}, "run_times": {"this_property": ["The learned potential PET-OMat, first guess at the structure, which DFT may not use (6 atoms): 8 s on 4 vCPUs (AMD EPYC).", "The learned potential PET-OMat, screening and relaxations of candidate slabs, 3 runs (at most 112 atoms): from 77 s (1 face) to 3.4 min (13 faces) on 16 vCPUs, summing to 6.2 min.", "r²SCAN relaxation in a fixed cell, 3 runs (cell with vacuum): from 68 s (36 atoms, 36 k-points, 5 steps) to 1.8 min (30 atoms, 49 k-points, 6 steps) on 16 vCPUs, summing to 4.2 min.", "r²SCAN single point, 6 runs: from 18 s (6 atoms, 2,400 k-points) to 1.7 min (36 atoms, 108 k-points, cell with vacuum) on 16 vCPUs, summing to 5.7 min.", "Together these used 4.3 vCPU-hours.", "These runs were for 3 cuts of its faces together."]}}